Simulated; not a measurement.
{"formula": "FePO4", "space_group": "P6_3mc", "property": "magnetic ground state among collinear orders", "method": {"name": "r²SCAN+U (U = 2.5 eV on Fe)", "program": "dft", "known_error": "On oxides and halides with a U in our tests, it told rightly whether a magnet has a net moment or is an antiferromagnet in 158 of 184, missed measured ordered moments by 0.3 μB on average, and gave an order to 10 of 11 that really have none. Its competing phases and elements may have used any of our builds. Put on one zero, their energies agreed within 0.13 meV per atom in nine of ten, but about one magnetic run in fifty ended in another state."}, "notes": ["The moments are spins alone, and a site's is that within a sphere whose radius is about 0.4 of its atom's shortest bond.", "A label such as O1 counts that element's sites, in the structure's order.", "In our tests on oxides, the gap in r²SCAN with a U missed measured ones by 0.5 eV on average, and was about as often too wide as too narrow."], "caution": "Some of these results are doubtful; see the notes after them.", "structure": {"cell": {"a": 5.516, "c": 8.986}, "sites": [["Fe", "2b", "1/3", "2/3", 0], ["P", "2b", "1/3", "2/3", 0.3756], ["O", "2b", "1/3", "2/3", 0.2059], ["O", "6c", 0.4838, 0.5162, 0.4321]], "relaxed_in": "r²SCAN+U (U = 2.5 eV on Fe)", "starting_structure": "a calculated one from the Alexandria database"}, "values": {"magnetic_order": "antiferromagnetic", "kind_of_order_is_decided_in_this_method": true, "net_moment_μB_per_formula_unit": 0.0, "site_moments_μB": {"Fe": [3.86, -3.86], "O1": [0.1, -0.1], "O2": [0.1, -0.1]}, "list_of_orders": [{"order": "the ground state's order (spins opposed in 2/3 of the Fe–Fe pairs at 5.51 Å)", "energy_meV_per_magnetic_atom": -23}, {"order": "spins opposed in 7/12 of the Fe–Fe pairs at 5.51 Å", "energy_meV_per_magnetic_atom": -20}, {"order": "spins opposed in half of the Fe–Fe pairs at 5.51 Å", "energy_meV_per_magnetic_atom": -17.6}, {"order": "spins opposed in 1/4 of the Fe–Fe pairs at 5.51 Å", "energy_meV_per_magnetic_atom": -8.6}, {"order": "parallel spins", "energy_meV_per_magnetic_atom": 0}]}, "ground_state": {"method": "r²SCAN+U", "program": "dft", "energy_above_hull_meV_per_atom": 53}, "notes_on_the_results": {"notes": ["By their coarse meshes of k-points, the list's energies can be several meV off.", "The crystal lies 53 meV per atom above another structure of this formula, one from the Materials Project in space group P-1.", "Another structure of this formula, a measured one (COD 1518115) in space group P3_121, lies 36 meV per atom below the crystal.", "Spins are opposed in 2/3 of the Fe–Fe pairs at 5.51 Å and in none at 7.79 Å. The spins form alternating (110) layers, 2.8 Å apart.", "This is the lowest state found from seven collinear starts. The list's distances and energies, per Fe, are from rougher runs with fewer k-points, on the structure relaxed from parallel spins. With the full k-points, and relaxed only where that promised a gain, this state lies 23 meV per Fe below parallel spins. Relaxing this order promised next to no gain, so its structure is the one to which the parallel start relaxed. The list leaves out the state without moments, which lies at +4428."]}}